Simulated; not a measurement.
{"formula": "TiPd", "space_group": "Pmma", "property": "relaxed structure and ground state", "method": {"name": "rev-vdW-DF2", "program": "VASP 6.6.1", "in_general": "The crystal is relaxed with density functional theory in VASP, a plane-wave PAW code, using rev-vdW-DF2, a nonlocal van der Waals functional, with spin. DFT starts from a learned potential's guess (PET-MAD or PET-OMat) where that lies near the starting structure, and from the starting structure too where the guess goes far. A few collinear magnetic orders are tried wherever a moment survives, and the relaxation keeps the starting symmetry unless such an order lowers it. All this is at 0 K, for perfectly ordered crystals, without zero-point energy, spin–orbit coupling or a Hubbard U. VASP gives the energies, forces and stresses, and our own optimiser moves the atoms and the cell, with the stress corrected for the finite cutoff."}, "structure": {"cell": {"a": 4.561, "b": 2.776, "c": 4.865}, "sites": [["Ti", "2e", 0.25, 0, 0.2017], ["Pd", "2f", 0.25, 0.5, 0.6883]], "relaxed_in": "rev-vdW-DF2", "starting_structure": "a calculated one from the Materials Project", "before_relaxation": {"space_group": "Pmma", "cell": {"a": 4.57, "b": 2.775, "c": 4.876}, "sites": [["Ti", "2e", 0.25, 0, 0.2025], ["Pd", "2f", 0.25, 0.5, 0.6866]]}}, "values": {"volume_Å3_per_atom": 15.39, "density_g_per_cm3": 8.32, "formation_energy_eV_per_atom": -0.559, "band_gap_eV": 0.0, "magnetic_order": "none"}, "notes_on_the_results": {"notes": ["Relaxed TiPd: space group Pmma, 4 atoms in the primitive cell, 15.39 Å³ per atom, 8.32 g/cm³", "Neighbours: Ti has 8 Pd (4 at 2.72, 2 at 2.74 and 2 at 2.86 Å) and 4 Ti (2 at 2.78 and 2 at 3.01 Å) [anticuboctahedron]. Pd has 8 Ti (4 at 2.72, 2 at 2.74 and 2 at 2.86 Å) and 4 Pd (2 at 2.78 and 2 at 2.92 Å) [anticuboctahedron].", "Formation energy: −0.559 eV per atom, from ω-Ti (space group P6/mmm; rev-vdW-DF2 puts this form 11 meV per atom lower than hcp Ti) and fcc Pd (space group Fm-3m, ferromagnetic in rev-vdW-DF2, unlike the real metal).", "Magnetism: no moments. No lower state came from starting with parallel or opposed spins. The first, coarse run had moments, which died in the relaxation.", "Band gap (rev-vdW-DF2): none, so it is a metal. The density of states at the Fermi level, averaged over about 0.1 eV, is 1.15 per eV per atom."]}, "run_times": {"this_calculation": ["VASP, rev-vdW-DF2 single point, 9 runs (light settings): from 33 s (4 atoms, 72 k-points, spin-polarised) to 2.1 min (8 atoms, 192 k-points, spin-polarised) on 16 vCPUs, summing to 9.1 min.", "The learned potential PET-OMat, finite-difference Hessian to precondition DFT's relaxation, 3 runs (4 atoms): 9 to 10 s each on 4 vCPUs (AMD EPYC), summing to 28 s.", "VASP, rev-vdW-DF2 relaxation, 3 runs (4 atoms, 3 steps): from 2.2 min (320 k-points, spin-polarised) to 4.7 min (1,792 k-points) on 16 vCPUs (Intel Xeon), summing to 10 min.", "VASP, rev-vdW-DF2 single point with band energies (4 atoms, 672 k-points, bands at 307 k-points): 82 s on 16 vCPUs (Intel Xeon).", "Together these used 5.5 vCPU-hours."]}}